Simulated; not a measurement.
{"formula": "BiRhS", "space_group": "P2_13", "property": "band gap under pressure", "method": {"name": "r²SCAN, from cells of slightly less and more volume with the shape and atoms relaxed, at 0 K", "program": "dft", "known_error": "In our tests of r²SCAN on nine mostly stiff crystals without moments, the gap's dE/d ln V was on average 1.0 eV from the measured one and its dE/dP 7 meV per GPa, though a soft crystal's error per GPa can be many times that."}, "notes": ["The remaining notes are on the crystal's structure and ground state.", "The ground state's two gaps alone don't show whether spin–orbit coupling has inverted the bands.", "Without spin–orbit coupling, the gap in r²SCAN of a compound of Pb, Bi or Po can be far wider than the real one, as it is in PbTe and Bi₂Te₃.", "With spin–orbit coupling a gap in r²SCAN is usually too narrow, unless the bands are inverted, so it needn't be nearer the real one than the gap without."], "caution": "Some of these results are doubtful; see the notes after them.", "values": {"gap_slope_with_pressure_meV_per_GPa": 10.5, "gap_slope_with_log_volume_eV": -1.25, "least_direct_gap_slope_with_log_volume_eV": -0.59, "hydrostatic_bulk_modulus_GPa": 119}, "structure": {"cell": {"a": 6.183}, "sites": [["Bi", "4a", 0.3722, 0.3722, 0.3722], ["Rh", "4a", 0.0205, 0.0205, 0.0205], ["S", "4a", 0.6185, 0.6185, 0.6185]], "relaxed_in": "r²SCAN", "starting_structure": "a calculated one from the Materials Project"}, "ground_state": {"method": "r²SCAN", "program": "dft", "energy_above_hull_meV_per_atom": 0, "band_gap_eV": 0.59, "band_gap_with_spin_orbit_eV": 0.45, "magnetic_order": "none"}, "notes_on_the_results": {"notes": ["With 2% less and more volume (steps of 0.02 in ln V), and the shape and atoms relaxed, the pressure changes by +2.51 and −2.27 GPa, which is a bulk modulus of 119 GPa.", "The r²SCAN gap changes by +26 meV when squeezed and by −24 meV when stretched, so dE/d ln V is −1.25 eV and dE/dP is 10.5 meV per GPa.", "The least direct gap changes by +12 meV when squeezed and by −12 meV when stretched, so its dE/d ln V is −0.59 eV and its dE/dP is 4.9 meV per GPa.", "A slope of under 1 eV in the volume is within the method's error, so even its sign is unsure.", "Spin–orbit coupling may invert the bands, and these values, which leave it out, could then be far off."]}, "run_times": {"this_property": ["r²SCAN relaxation in a fixed cell, 3 runs (12 atoms, 250 k-points): from 13 s (3 steps) to 38 s (4 steps) on 16 vCPUs, summing to 68 s.", "r²SCAN single point with band energies, 3 runs (12 atoms, 5×5×5 k-mesh, bands at 34 k-points): 18 to 20 s each on 4 vCPUs (AMD EPYC), summing to 58 s.", "Together these used 22 vCPU-minutes."]}}